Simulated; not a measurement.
{"formula": "CuS2O5", "space_group": "C2/c", "property": "lattice thermal conductivity", "of": {"temperature_K": 600}, "method": {"name": "the phonons' Boltzmann equation with three-phonon, four-phonon and isotope scattering but none by spins, and wave-like tunnelling between branches, on forces from r²SCAN+rVV10", "program": "The DFT code, phono3py 4.13 and FourPhonon 1.3, with our own scripts for the force constants", "known_error": "In our tests near 300 K, some in PBEsol, crystals that were too anharmonic for this method or had imaginary modes came out at 0.3 to 4 times the measured value."}, "notes": ["The crystal is taken as perfectly ordered, and any mixing of its elements on one kind of site, as in a solid solution, would usually lower the conductivity, and greatly if their masses differ widely.", "The forces are those of the antiferromagnetic state that was calculated, at 0 K. Heat that the spins carry is left out, and so is their scattering of phonons. That scattering would lower the lattice's part, above all where the spins are disordered. In our test at 300 K, MnF₂, MnO and MnTe, and NiO and Fe₂O₃ with a U, came out at 0.7 to 1.4 times their measured conductivities, but Cr₂O₃ at 3.4 times.", "An element's sites are numbered in the order in which the structure lists them.", "Wavevectors q are in the reciprocal axes of the conventional cell.", "The remaining notes are on the crystal's structure and ground state.", "r²SCAN binds monovalent Cu in oxides too weakly against divalent Cu and the metal, by about 0.1 eV for each Cu atom in our test against measurement. So it makes Cu₂O unstable against CuO and Cu, though the real one is stable.", "Without a U, the gap in r²SCAN+rVV10 of a compound with moments on an open d shell can be several times too narrow.", "r²SCAN+rVV10 can choose the wrong magnetic order, or give one to a crystal that really has none."], "caution": "Some of these results are doubtful; see the notes after them.", "structure": {"cell": {"a": 12.43, "b": 4.637, "c": 8.043, "beta": 111.8}, "sites": [["Cu", "4a", 0, 0, 0], ["S", "8f", 0.1296, 0.4165, 0.3261], ["O", "4e", 0, 0.5991, 0.25], ["O", "8f", 0.1211, 0.2383, 0.4763], ["O", "8f", 0.1217, 0.2245, 0.1729]], "relaxed_in": "r²SCAN+rVV10", "starting_structure": "a calculated one from the Open Quantum Materials Database"}, "values": {"conductivity_W_per_m_K": null}, "ground_state": {"method": "r²SCAN+rVV10", "program": "dft", "energy_above_hull_meV_per_atom": 101, "magnetic_order": "antiferromagnetic"}, "notes_on_the_results": {"notes": ["The conductivity isn't settled, since the calculation gives its phonons a mean width of 16.1% of their frequencies, counting none as over 100%, which is too wide for the method, whose limit is 8%. That width may be the method's error, since the crystal has stiff bonds, with phonons up to 1118 cm⁻¹, and where such bonds swing, as in a molecular ion, this method can overstate four-phonon scattering. Without four-phonon scattering, whose calculated rates are unsure once they are so high, the mean width would be 5.0%. The fitted force constants give no imaginary phonon.", "Much of the heat would pass by tunnelling between modes, which this method overestimates in a crystal of weakly bound layers, chains or molecules. The solution itself came to 0.96 W/(m K), as a mean over directions. That and the figures below may be far off, and count as no values. In our tests, crystals that were too anharmonic mostly came out at 0.4 to 0.9 times their measured conductivities, but CuI at 4 times. The force constants were fitted to the forces in 46 randomly displaced supercells, with Born charges found by perturbation theory with PBEsol+U, on the crystal as relaxed in that, with a U of 7 eV on Cu.", "By direction, the solution came to 0.75 W/(m K) along a, 0.79 along b and 1.47 along c, and its principal values are 0.64, 0.79 and 1.47. The lowest lies along the normal to b and c. The lowest isn't settled, since much of it is tunnelling between modes, which this method overestimates across weakly bound layers or chains. The middle principal value, 0.79, may be too high, since 64% of it is tunnelling between modes, which this method overestimates across weakly bound chains or molecules.", "The heat capacity is 2.74 MJ/(m³ K). In displacements as large as classical thermal motion's, the cubic forces are 21% of the harmonic ones. The strongest bonds set that figure, which says little of a loosely held atom. Over all the modes, most of which carry little heat, the phonons' widths are on average 16.1% of their frequencies, and would be 5.0% without four-phonon scattering. Four-phonon collisions make 51% of the scattering of those that carry the heat.", "Half of the heat is carried by phonons below 45 cm⁻¹, and nine tenths below 351, in a spectrum that reaches 1118 and whose widest gap runs from 654 to 994. Half is carried by free paths of over 1.5 nm, in modes that hold 1.8% of the heat capacity. Half is carried by phonons that are faster than 1.8 km/s, and half by those that live longer than 0.85 ps. These medians follow whichever modes still carry the heat, so more scattering can raise them.", "By frequency, in steps of 50 cm⁻¹ from zero, the shares of the heat are 52, 20, 9, 3, 3, 1, 3, 3, 1 and 2%, with 4% above 500. By branch, counted from the lowest at each wavevector, the first 6 carry 23, 16, 17, 3, 5 and 4%, and the other 42 together 32%.", "These are the 8 modes with the largest shares of the heat on this mesh of 462 wavevectors, each with its number of equivalent wavevectors, its frequency, speed and lifetime, and their joint share: branch 3 at q = (0, 1/11, 0), ×2, 23 cm⁻¹, 3.5 km/s, 9.2 ps, 4.2%; branch 3 at q = (0, 0, 1/7), ×2, 25 cm⁻¹, 4.0 km/s, 6.2 ps, 3.5%; branch 1 at q = (0, 0, 1/7), ×2, 13 cm⁻¹, 2.4 km/s, 11 ps, 2.2%; branch 2 at q = (1/3, 1/11, 0), ×4, 26 cm⁻¹, 3.0 km/s, 2.9 ps, 2.1%; branch 3 at q = (1/3, 0, −1/7), ×2, 32 cm⁻¹, 3.2 km/s, 3.7 ps, 2.0%; branch 1 at q = (0, 1/11, 0), ×2, 10 cm⁻¹, 1.5 km/s, 19 ps, 1.6%; branch 3 at q = (1/3, 1/11, −1/7), ×4, 41 cm⁻¹, 3.6 km/s, 1.4 ps, 1.5%; branch 1 at q = (1/3, 0, 0), ×2, 13 cm⁻¹, 1.5 km/s, 13 ps, 1.4%. The modes nearest Γ also stand for the longer waves that the mesh misses, so their shares, and those of the lowest frequencies, depend on the mesh. The four-phonon rates are sampled at random, so the lifetime and share of a mode that is scattered mostly that way can be far off.", "It would be 70% higher without four-phonon scattering, the same with one isotope of each element, and the same by relaxation times, which treat every collision as resisting the flow. Tunnelling between modes gives 64% of it, or 0.62 W/(m K), which is left out of the shares of the heat above. Our own correction for the longest sound waves, which phono3py's mesh samples poorly, gives 4% of the conductivity. In grains of 100 nm, whose walls scatter every phonon, it is 0.94 W/(m K), or 98% as much. That includes 0.62 W/(m K) of tunnelling, which was calculated again with the walls' scattering added to the modes' widths. Of the heat in those grains, tunnelling aside, half is carried below 52 cm⁻¹ and nine tenths below 362, and the lowest three branches carry 54%. Tunnelling isn't calculated again for the mean values without four-phonon scattering and with one isotope of each element, but is held at 0.62 W/(m K).", "By the fitted force constants, the lowest optical mode at Γ is 52 cm⁻¹, with 56% of its kinetic energy on Cu and 37% on O (14% on O2 and 14% on O3); and the lowest mode of the waves that double the cell, at the zone-boundary point q = (1, 0, 0), is 32 cm⁻¹, moving the atoms mostly along b, with 37% of its kinetic energy on O (16% on O3 and 13% on O2), 34% on Cu and 29% on S. Under 40 cm⁻¹ the fit can be off by tens of cm⁻¹, and can hide a weak instability. A mode can be low because its atoms are heavy, so these shares needn't show which atom is held most loosely.", "At 600 K its phonons are strongly damped. Heat then also shifts their frequencies, which is left out, and can change the value by a third or more. The widths and the four-phonon share may be too high, and the conductivity too low, since the crystal has stiff bonds, with phonons up to 1118 cm⁻¹, and where such bonds swing, as in a molecular ion, this method can overstate four-phonon scattering.", "A separate calculation of its harmonic spectrum, by frozen waves, found no imaginary mode at its own wavevectors."]}, "run_times": {"this_property": ["Drawing of randomly displaced supercells: 2 s on 4 vCPUs (AMD EPYC).", "r²SCAN+rVV10 single point, 50 runs (spin-polarised): from 24 s (96 atoms, 4 k-points) to 2.0 min (160 atoms, 2×2×2 k-mesh) on 16 vCPUs (AMD EPYC), summing to 44 min.", "PBEsol+U single point, 2 runs (32 atoms, 24 k-points, spin-polarised): 19 s each on 4 vCPUs (AMD EPYC).", "PBEsol+U search for the lowest filling of the orbitals (32 atoms, 8 k-points, spin-polarised, light settings): 33 s on 4 vCPUs (AMD EPYC).", "PBEsol+U relaxation, 3 runs (32 atoms, spin-polarised): from 14 s (18 k-points, 2 steps) to 26 s (24 k-points, 12 steps) on 16 vCPUs (AMD EPYC), summing to 65 s.", "PBEsol+U single point with band energies, 3 runs (32 atoms, 96 k-points, spin-polarised): from 25 s (bands at 37 k-points) to 32 s (bands at 31 k-points) on 16 vCPUs (AMD EPYC), summing to 88 s.", "PBEsol+U DFPT permittivity and Born charges with their ground state (32 atoms, 48 k-points, further k-points of its own for the field's response, spin-polarised): 1.9 min on 16 vCPUs (AMD EPYC).", "phono3py and FourPhonon, phonon Boltzmann transport with three-phonon scattering and randomly sampled four-phonon processes, after a fit of force constants to given forces (16 atoms, 462 three-phonon q-points): 6.3 min on 16 vCPUs (AMD EPYC).", "Together these used 15 vCPU-hours."]}}